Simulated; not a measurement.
{"formula": "Ca2YFe4SbO12", "space_group": "P-1", "property": "Mössbauer parameters", "of": {"nucleus": "121Sb"}, "method": {"name": "r²SCAN", "program": "dft", "known_error": "In our tests its isomer shifts missed 16 measured ones by 0.5 mm/s on average, and its quadrupole couplings missed 83 measured ones of various elements, three of them Sb's, by 10% in the median."}, "notes": ["The parameters are for atoms at rest. Velocities are for the γ ray of 37.13 keV. They are calculated without the U, on the structure and in the magnetic order that r²SCAN+U gave. The coupling is eQVzz, for the ground level's tabulated quadrupole moment Q of −543 mb (Stone, IAEA, INDC(NDS)-0833, 2021). A site's number counts its element's sites in the structure's order.", "The hyperfine field rests on the calculated magnetic order, leaves out its orbital and dipolar parts, and isn't given as a value. At Sb in Pd₂MnSb it was 15% too large (Phys. Rev. C 13, OSTI 7362589).", "The isomer shift is against InSb, from the density at the nucleus by a straight line that is fitted to the measured shifts of 16 sites. In our tests that line put InSb itself at +0.47 mm/s, and not at zero. How well it ranks similar crystals hasn't been tested.", "Spin–orbit coupling is left out, which can move the gradients at and beside Sb. In our tests it moved some heavy elements' by next to nothing, and Bi's in Bi₂Se₃ by over half.", "The gradients are those of the magnetic state, whose order, uneven filling of the orbitals or slight distortion can give a site a gradient or an asymmetry that the structure's symmetry forbids.", "The remaining notes are on the crystal's structure and ground state.", "In our tests on oxides, the gap in r²SCAN with a U missed measured ones by 0.5 eV on average, and was about as often too wide as too narrow.", "r²SCAN+U can choose the wrong magnetic order, or give one to a crystal that really has none."], "structure": {"cell": {"a": 10.826, "b": 10.843, "c": 10.843, "alpha": 109.56, "beta": 109.29, "gamma": 109.37}, "sites": [["Ca", "2i", 0.125, 0.379, 0.7593], ["Ca", "2i", 0.25, 0.1224, 0.8792], ["Ca", "2i", 0.2499, 0.6206, 0.3693], ["Ca", "2i", 0.3812, 0.2614, 0.6268], ["Y", "2i", 0.1235, 0.7539, 0.8836], ["Y", "2i", 0.3703, 0.1313, 0.2456], ["Fe", "1a", 0, 0, 0], ["Fe", "1c", 0, 0.5, 0], ["Fe", "1d", 0.5, 0, 0], ["Fe", "1h", 0.5, 0.5, 0.5], ["Fe", "2i", 0.1238, 0.8683, 0.2454], ["Fe", "2i", 0.1264, 0.2445, 0.3712], ["Fe", "2i", 0.2499, 0.373, 0.1301], ["Fe", "2i", 0.2499, 0.8735, 0.6301], ["Fe", "2i", 0.3742, 0.7518, 0.1247], ["Fe", "2i", 0.3759, 0.6278, 0.7511], ["Sb", "1b", 0, 0, 0.5], ["Sb", "1e", 0.5, 0.5, 0], ["Sb", "1f", 0.5, 0, 0.5], ["Sb", "1g", 0, 0.5, 0.5], ["O", "2i", 0.022, 0.1164, 0.6992], ["O", "2i", 0.024, 0.8989, 0.8245], ["O", "2i", 0.0763, 0.3996, 0.3788], ["O", "2i", 0.083, 0.6766, 0.2012], ["O", "2i", 0.0892, 0.4078, 0.1181], ["O", "2i", 0.0974, 0.6744, 0.4778], ["O", "2i", 0.1184, 0.1988, 0.5235], ["O", "2i", 0.1253, 0.9195, 0.0976], ["O", "2i", 0.1732, 0.5816, 0.7011], ["O", "2i", 0.1795, 0.6023, 0.977], ["O", "2i", 0.198, 0.02, 0.6165], ["O", "2i", 0.2061, 0.176, 0.0856], ["O", "2i", 0.2941, 0.9123, 0.8223], ["O", "2i", 0.3023, 0.3827, 0.9794], ["O", "2i", 0.3207, 0.2909, 0.4113], ["O", "2i", 0.3257, 0.0226, 0.399], ["O", "2i", 0.3753, 0.9054, 0.083], ["O", "2i", 0.3799, 0.4777, 0.8024], ["O", "2i", 0.4044, 0.5223, 0.3224], ["O", "2i", 0.4065, 0.8831, 0.5836], ["O", "2i", 0.4206, 0.6244, 0.6006], ["O", "2i", 0.4225, 0.8026, 0.3267], ["O", "2i", 0.4762, 0.1766, 0.0996], ["O", "2i", 0.4768, 0.3007, 0.8813]], "relaxed_in": "r²SCAN+U (U = 2.5 eV on Fe)", "starting_structure": "a calculated one from the Materials Project"}, "values": {"sites": {"Sb1": {"isomer_shift_mm_per_s": 8.11, "quadrupole_coupling_mm_per_s": 0.61, "Vzz_1e21_V_per_m2": -1.4, "asymmetry": 0.55, "Vzz_axis": "at 35° to its shortest bond (to O)", "contact_hyperfine_field_T": null}, "Sb2": {"isomer_shift_mm_per_s": 8.1, "quadrupole_coupling_mm_per_s": 0.86, "Vzz_1e21_V_per_m2": -1.96, "asymmetry": 0.26, "Vzz_axis": "at 25° to its shortest bond (to O)", "contact_hyperfine_field_T": null}, "Sb3": {"isomer_shift_mm_per_s": 8.08, "quadrupole_coupling_mm_per_s": -1.49, "Vzz_1e21_V_per_m2": 3.4, "asymmetry": 0.73, "Vzz_axis": "at 90° to its shortest bond (to O)", "contact_hyperfine_field_T": null}, "Sb4": {"isomer_shift_mm_per_s": 8.08, "quadrupole_coupling_mm_per_s": -1.42, "Vzz_1e21_V_per_m2": 3.23, "asymmetry": 0.67, "Vzz_axis": "at 89° to its shortest bond (to O)", "contact_hyperfine_field_T": null}}, "mean_isomer_shift_mm_per_s": 8.09}, "ground_state": {"method": "r²SCAN+U", "program": "dft", "energy_above_hull_meV_per_atom": 0, "magnetic_order": "ferrimagnetic"}, "notes_on_the_results": {"notes": ["At Sb1 the calculation gives a contact hyperfine field of +47.3 T, counted as positive along the crystal's net spin moment.", "At Sb2 the calculation gives a contact hyperfine field of +43.8 T, counted as positive along the crystal's net spin moment.", "At Sb3 the calculation gives a contact hyperfine field of +41.4 T, counted as positive along the crystal's net spin moment.", "At Sb4 the calculation gives a contact hyperfine field of +41.3 T, counted as positive along the crystal's net spin moment.", "By Löwdin's projections, Sb2's valence shell holds 0.97 s and 1.78 p electrons, of which the p orbital along the axis of Vzz holds 0.59 electrons, and the two across it 0.60 each on average; Sb3's valence shell holds 0.98 s and 1.78 p electrons, of which the p orbital along the axis of Vzz holds 0.60 electrons, and the two across it 0.59 each on average; Sb4's valence shell holds 0.98 s and 1.78 p electrons, of which the p orbital along the axis of Vzz holds 0.60 electrons, and the two across it 0.59 each on average. These counts move charge from anions to cations, so they compare only between sites with like neighbours, and to about 0.03 electron. In our tests an imbalance of under 0.2 electron followed the gradient poorly. In a few test crystals an s electron was worth about −19 mm/s of shift, and a p electron +1."]}, "run_times": {"this_property": ["r²SCAN single point (80 atoms, 18 k-points, spin-polarised): 51 s on 16 vCPUs (AMD EPYC).", "r²SCAN single point (80 atoms, 48 k-points, spin-polarised): 2.5 min on 16 vCPUs (Intel Xeon).", "r²SCAN single point with electric field gradients (80 atoms, 48 k-points, spin-polarised): 15 min on 16 vCPUs (Intel Xeon).", "r²SCAN single point (80 atoms, 48 k-points, spin-polarised): 17 min on 16 vCPUs (Intel Xeon).", "Together these used 9.3 vCPU-hours."]}}